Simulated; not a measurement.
{"formula": "SrMgGe", "space_group": "P-62m", "property": "band gap", "method": {"name": "HSE06, without phonons or spin–orbit coupling", "program": "dft", "known_error": "In our tests HSE06 closed several narrow gaps, of up to 0.3 eV, and an optical one of 0.75 eV. A zero can also be false where the real crystal has a lower symmetry."}, "caution": "The crystal's structure or ground state is in some doubt; see the notes after the results.", "values": {"band_gap_eV": 0.0}, "structure": {"cell": {"a": 7.56, "c": 4.703}, "sites": [["Sr", "3f", 0.4224, 0, 0], ["Mg", "3g", 0.748, 0, 0.5], ["Ge", "1a", 0, 0, 0], ["Ge", "2d", "1/3", "2/3", 0.5]], "relaxed_in": "r²SCAN", "starting_structure": "a calculated one from the Alexandria database"}, "ground_state": {"method": "r²SCAN", "program": "dft", "energy_above_hull_meV_per_atom": 52, "band_gap_eV": 0.0, "magnetic_order": "none"}, "notes_on_the_results": {"notes": ["The bands touch, cross or nearly do, so any gap is under 0.05 eV.", "The band edges aren't followed once the gap has closed, so how far the bands overlap or have crossed is unknown.", "The remaining notes are on the crystal's structure and ground state.", "The crystal lies 52 meV per atom above another structure of this formula, one built by analogy with a form of BaMgGe, in space group P4/nmm.", "Another structure of this formula, one from the Materials Project in space group Pnma, lies 41 meV per atom below the crystal.", "The ground state's bands, in r²SCAN, touch or overlap only slightly, and that functional can close a real gap."]}, "run_times": {"this_property": ["HSE06 single point with band energies (9 atoms, 96 k-points, bands at 4 k-points): 32 s on 16 vCPUs (AMD EPYC)."]}}